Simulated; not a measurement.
{"formula": "Mg2SnGeP4", "space_group": "I-4", "property": "point defect", "of": {"defect": "P vacancy"}, "method": {"name": "r²SCAN supercell at one k-point, searched from several starting structures in PBEsol, corrected for its size, and set against HSE06's band edges", "program": "VASP 6.6.1, with our DFT code for the band edges and the permittivity, and pydefect 0.10.1 for the correction", "known_error": "Seven anion vacancies' levels were 0.6 eV from measured ones on average; formation energies were 0.5 eV off for Schottky and Frenkel pairs, nearly all in halides, and a like calculation of neutral oxygen vacancies was 0.8 eV off."}, "notes": ["Charges from +3 to −3 were calculated, in a supercell of 48 atoms whose images lie 10.8 Å apart. There, at one mean-value k-point, away from Γ, VASP relaxed 19 defect structures with PBEsol, and then, with r²SCAN, the best at each charge that the defect held. A relaxation stops, often at its first step in the second functional, once it is predicted to gain under 4 meV more in the first or 8 meV in the second, and that gain is counted. One that runs out of steps may have up to 50 meV left. The size correction (after Kumagai and Oba) uses a static permittivity of 10.5 to 11.1 by axis.", "The remaining notes are on the crystal's structure and ground state.", "The gap in r²SCAN is typically 20 to 30% too narrow, by our tests."], "structure": {"cell": {"a": 5.827, "c": 11.085}, "sites": [["Mg", "2a", 0, 0, 0], ["Mg", "2c", 0, 0.5, 0.25], ["Sn", "2b", 0, 0, 0.5], ["Ge", "2d", 0, 0.5, 0.75], ["P", "8g", 0.2329, 0.2652, 0.6309]], "relaxed_in": "r²SCAN", "starting_structure": "a calculated one from the Open Quantum Materials Database"}, "values": {"host_band_gap_eV": 2.27, "stable_charges": [1, 0, -1], "transition_levels": [{"charges": "+1/0", "above_valence_band_eV": 0.87, "below_conduction_band_eV": 1.4}, {"charges": "0/-1", "above_valence_band_eV": 1.21, "below_conduction_band_eV": 1.06}], "formation_energy_with_fermi_level_at_valence_band_top_eV": {"+3": 1.21, "+2": 1.16, "+1": 1.15, "0": 2.02, "-1": 3.24, "-2": 5.72, "-3": 8.58}, "formation_energy_with_fermi_level_in_mid_gap_eV": 2.02, "growth_for_these_energies": {"favours_the_defect": "most", "chemical_potentials_from_elements_at_0_K_eV": {"P": -0.19}, "in_equilibrium_with": ["the phases into which the crystal would decompose, in its place", "solid Mg₃P₂ from the Materials Project", "solid MgP₄ from the Materials Project"]}, "unpaired_electrons": {"+1": 0, "0": 1, "-1": 0}, "capture_of_a_carrier": {"charge_before": -1, "captures": "hole", "zero_phonon_line_eV": 1.21, "relaxation_energy_eV": 0.28, "mean_phonon_energy_meV": 24, "huang_rhys_factor": 11.9, "classical_barrier_to_nonradiative_capture_eV": 0.77, "emission_peak_if_radiative_eV": 0.93, "emission_width_at_300_K_eV": 0.29}}, "ground_state": {"method": "r²SCAN", "program": "our DFT code", "energy_above_hull_meV_per_atom": 7, "magnetic_order": "none"}, "notes_on_the_results": {"notes": ["Aligned by the mean electrostatic potential, HSE06's valence-band top lies 0.28 eV below r²SCAN's, and its conduction-band bottom 0.11 eV above r²SCAN's, whose gap is 1.89 eV with the supercell's settings. These values leave out spin–orbit coupling, which hardly changes the ground state's gap. Unless it is said below, a deep level stays put while those edges move, so its depth changes by that edge's shift.", "At a charge of +1, its nearest Ge (at first 2.34 Å away) moves about 0.45 Å outwards, its nearest Sn (at first 2.52 Å away) moves about 0.4 Å inwards, and its 2 nearest Mg (at first 2.53 to 2.56 Å away) move about 0.1 Å outwards. At a charge of 0, with one unpaired electron and 36% of the atoms' spin on one Ge, its nearest Ge (at first 2.34 Å away) moves by under 0.05 Å on average, its nearest Sn (at first 2.52 Å away) moves about 0.35 Å inwards, and its 2 nearest Mg (at first 2.53 to 2.56 Å away) move about 0.05 Å outwards. At a charge of −1, its nearest Ge (at first 2.34 Å away) moves about 0.25 Å inwards, its nearest Sn (at first 2.52 Å away) moves about 0.3 Å inwards, and its 2 nearest Mg (at first 2.53 to 2.56 Å away) move by up to 0.3 Å inwards.", "At a charge of +3 it or the atoms near it can rearrange, but the best such structure that was found misses being stable by 0.06 eV where it comes nearest: its nearest Ge (at first 2.34 Å away) moves about 0.55 Å outwards, its nearest Sn (at first 2.52 Å away) moves about 0.6 Å outwards, and its 2 nearest Mg (at first 2.53 to 2.56 Å away) move about 0.4 Å outwards.", "These energies put the crystal 7 meV per atom above its competing phases of other formulas, which is within the functional's error, so it is taken as level with them, which narrows the chemical potentials' range or fixes them.", "At a charge of −1 the defect can capture a hole from the valence-band top, which frees 1.21 eV. The atoms then move, by 3.9 amu^½ Å in mass-weighted distance, and give 0.28 eV to phonons, so the emission peaks at 0.93 eV. Of that relaxation, 0.05 eV is the correction for the cell's size, mostly for the ions' polarisation beyond it. The motion and its forces are only those within the cell. By the forces that set off that motion, the phonons' mean energy is 24 meV, and so the Huang–Rhys factor is 12. That makes the band 0.19 eV wide at half its height in the cold, and 0.29 eV at 300 K. The two states' parabolas cross 0.77 eV up, which is the classical barrier to capture without light. Any error in HSE06's gap passes into these energies. Stiff modes rule the phonons' mean energy, so the Huang–Rhys factor is a lower bound. In our tests in GaN, this method's emission peaks were 0.15 to 0.9 eV too low.", "At a charge of −2 and −3, where it isn't stable, the last carriers may be the band's own, which only so small a cell holds near the defect. The size correction reaches 1.7 eV, so the energy at a charge of −3 is less sure."]}, "run_times": {"this_property": ["Our DFT code, r²SCAN single point (8 atoms, 4×4×4 k-mesh): 5 s on 4 vCPUs (Intel Xeon 6975P-C).", "Our DFT code, HSE06 single point with band energies (8 atoms, 4×4×4 k-mesh, bands at 2 k-points): 51 s on 16 vCPUs (AMD EPYC).", "Our DFT code, r²SCAN single point with band energies (8 atoms, 5×5×5 k-mesh, bands at 4 k-points): 8 s on 4 vCPUs (AMD EPYC).", "Our DFT code, r²SCAN DFPT Γ-point phonons, permittivity and Born charges with their ground state (8 atoms, 75 k-points, 7×7×7 k-mesh for the density and further k-points of its own for the field's response): 69 s on 4 vCPUs (AMD EPYC 9R45).", "pydefect, finite-size charge corrections, 23 runs: 2 to 4 s each on 4 vCPUs (AMD EPYC), summing to 59 s.", "Its runs, timed or not, include those on the perfect crystal, and any on an element, but not those behind its hull of competing phases."]}}